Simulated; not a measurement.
{"formula": "Cs2P3", "space_group": "Fddd", "property": "relaxed structure and formation energy", "method": {"name": "r²SCAN+rVV10", "program": "dft"}, "notes": ["A learned potential took the relaxation's first steps, and DFT finished it. No distortion of lower symmetry was looked for, except any that an order of spins or orbitals brings, so the crystal may be unstable against one.", "The hull is built from a list of measured and predicted phases of these elements, in the same method. Most of those were relaxed by a learned potential and then loosely by DFT, which in a few left the potential's cell as it was.", "A label such as Cs1 counts that element's sites, in the structure's order.", "The formation energy is relative to bcc Cs and black P (measured enthalpies usually start from red P or else from white P, which lies higher).", "The gap in r²SCAN+rVV10 is typically 20 to 30% too narrow, by our tests."], "structure": {"origin_choice": 2, "cell": {"a": 8.71, "b": 16.038, "c": 20.124}, "sites": [["Cs", "16g", 0.125, 0.125, 0.253], ["Cs", "16g", 0.125, 0.125, 0.4829], ["P", "16f", 0.125, 0.4917, 0.125], ["P", "32h", 0.0898, 0.3079, 0.8767]], "relaxed_in": "r²SCAN+rVV10", "before_relaxation": {"source": "a calculated one from the Open Quantum Materials Database", "space_group": "Fddd", "origin_choice": 2, "cell": {"a": 8.915, "b": 16.168, "c": 20.372}, "sites": [["Cs", "16g", 0.125, 0.125, 0.2507], ["Cs", "16g", 0.125, 0.125, 0.484], ["P", "16f", 0.125, 0.4913, 0.125], ["P", "32h", 0.0861, 0.3079, 0.8769]]}}, "values": {"formation_energy_eV_per_atom": -0.618, "energy_above_hull_meV_per_atom": 0, "cohesive_energy_eV_per_atom": 3.06, "band_gap_eV": 1.41, "gap_is_direct": false, "least_direct_gap_eV": 1.43, "density_g_per_cm3": 3.39, "volume_Å3_per_atom": 35.14, "magnetic_order": "none", "dimensions_of_bonding": 3, "is_polar": false, "nearest_neighbours_Å": {"P–P": 2.15, "Cs–P": 3.55}, "neighbours": {"Cs1": "8 P at 3.71 to 3.82 Å", "Cs2": "10 P at 3.55 to 3.68 Å", "P1": "2 P at 2.15 Å (121° apart) and 6 Cs (2 at 3.57, 2 at 3.60 and 2 at 3.78 Å)", "P2": "2 P at 2.15 Å (120° apart) and 6 Cs at 3.55 to 3.82 Å"}, "lowest_mixture_of_other_formulas": [{"formula": "Cs3P7", "space_group": "P4_1", "share_of_atoms": 0.5, "formation_energy_eV_per_atom": -0.55, "structure_is_from": "the Materials Project"}, {"formula": "CsP", "space_group": "P2_12_12_1", "share_of_atoms": 0.5, "formation_energy_eV_per_atom": -0.574, "structure_is_by_analogy": true}], "energy_above_that_mixture_meV_per_atom": -56}, "measured": ["Measured on Cs2P3 (Fmmm): volume 35.29 Å³/atom (diffraction)."], "notes_on_the_results": {"notes": ["Another structure of this formula, a measured one (COD 1539583) in space group Fmmm, lies 3 meV per atom below the crystal, which counts as a tie, and has nearly the same volume.", "The relaxed crystal is itself among the listed phases, one built by analogy with a form of K₂P₃.", "No moments survive from a start with parallel spins.", "The band gap is indirect, from a point near k = (0.04, 0.18, 0.64) to a point near k = (0, 0, 0.33). At their nearest, the two edges' k-points lie 0.12 Å⁻¹ apart. The least direct gap lies at a point near k = (0, 0, 0.46). Here k is in the reciprocal axes of the conventional cell."], "on_the_method": {"known_error": "On compounds with a large volume per atom in our tests, it missed measured formation enthalpies by 0.06 eV per atom and volumes by 1.7% on average. Its competing phases and elements may have used any of our builds. Put on one zero, their energies agreed within 0.13 meV per atom in nine of ten, but about one magnetic run in fifty ended in another state."}}, "run_times": {"relaxation_and_ground_state": ["The learned potential PET-MAD, first guess at the structure, which DFT may not use (20 atoms): 9 s on 4 vCPUs (AMD EPYC).", "r²SCAN+rVV10 single point (20 atoms, 3×3×3 k-mesh, spin-polarised): 20 s on 16 vCPUs (Intel Xeon).", "r²SCAN+rVV10 relaxation, 2 runs (20 atoms): 12 s (3×3×3 k-mesh, 6 steps) and 19 s (75 k-points, 2 steps) on 16 vCPUs (Intel Xeon).", "r²SCAN+rVV10 single point with band energies, 3 runs (20 atoms, 3×3×3 k-mesh): from 11 s (bands at 15 k-points) to 20 s (bands at 33 k-points) on 16 vCPUs (Intel Xeon), summing to 47 s.", "Together these used 27 vCPU-minutes."]}}